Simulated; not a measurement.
{"formula": "Cs3Ca2I2Cl5", "space_group": "I4/mmm", "property": "band gap", "method": {"name": "HSE06, without phonons or spin–orbit coupling, but for the values that name the coupling", "program": "dft", "known_error": "In our tests on ten ionic halides to which it gave 4 to 6 eV, HSE06 was 1.1 to 2.6 eV narrower than the measured band gap."}, "notes": ["The change that spin–orbit coupling makes to the gap is from HSE06 made self-consistent with it."], "structure": {"cell": {"a": 5.405, "c": 29.457}, "sites": [["Cs", "2a", 0, 0, 0], ["Cs", "4e", 0, 0, 0.1733], ["Ca", "4e", 0, 0, 0.4087], ["I", "4e", 0, 0, 0.3031], ["Cl", "2b", 0, 0, 0.5], ["Cl", "8g", 0, 0.5, 0.0887]], "relaxed_in": "r²SCAN+rVV10", "starting_structure": "a calculated one from the Alexandria database"}, "values": {"band_gap_eV": 5.6, "gap_type": "direct", "valence_top_at": "Γ", "conduction_bottom_at": "Γ", "least_direct_gap_eV": 5.6, "band_gap_with_spin_orbit_eV": 5.27, "least_direct_gap_with_spin_orbit_eV": 5.27}, "ground_state": {"method": "r²SCAN+rVV10", "program": "dft", "energy_above_hull_meV_per_atom": 0, "band_gap_eV": 4.96, "band_gap_with_spin_orbit_eV": 4.65, "magnetic_order": "none"}, "run_times": {"this_property": ["HSE06 single point with band energies (12 atoms, 25 k-points, bands at 4 k-points): 41 s on 16 vCPUs (Intel Xeon).", "HSE06 single point (12 atoms, 9 k-points): 6 s on 16 vCPUs (AMD EPYC).", "HSE06+SOC single point (12 atoms, 9 k-points): 32 s on 16 vCPUs (AMD EPYC).", "Together these used 21 vCPU-minutes."]}}